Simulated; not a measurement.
{"formula": "Sr2ZnSb2", "space_group": "Cmc2_1", "property": "second-order optical susceptibility", "method": {"name": "r²SCAN perturbation theory to third order, for the electrons at low frequency with the ions held, on the structure from r²SCAN+rVV10", "program": "The DFT code, with our own scripts for the figures over directions", "known_error": "In our tests on CdTe, ZnGeP₂, GaAs and ZnO, whose gaps in r²SCAN are under 1.5 eV, the largest entries were 1.2, 1.2, 1.35 and 3.2 times those measured with infrared light (ZnO's by Zu et al., arXiv:2304.14532), and a smaller entry was far rougher."}, "notes": ["The response has local fields but no excitons, and keeps r²SCAN's own gap, which is about 0.8 eV on its k-mesh, though a mesh can miss the band edges.", "d is half of χ⁽²⁾, in Voigt's notation with x, y and z along a, b and c. Symmetry, and Kleinman's at low frequency, gives the entries that aren't listed, and all change sign in the inverted crystal.", "A powder's d is Kurtz and Perry's root mean square over orientations, which ignores phase matching. The largest d is a size, without its sign.", "The values leave out spin–orbit coupling.", "The remaining notes are on the crystal's structure and ground state.", "Without spin–orbit coupling, a narrow gap in r²SCAN+rVV10 of a compound of Sb, Te, Hg or Tl can be too wide as well as too narrow.", "With spin–orbit coupling a gap in r²SCAN+rVV10 is usually too narrow, so it needn't be nearer the real one than the gap without."], "structure": {"cell": {"a": 4.641, "b": 17.442, "c": 7.847}, "sites": [["Sr", "4a", 0, 0.0257, 0], ["Sr", "4a", 0, 0.2072, 0.3169], ["Zn", "4a", 0, 0.4117, 0.1493], ["Sb", "4a", 0, 0.1641, 0.7284], ["Sb", "4a", 0, 0.4339, 0.7873]], "relaxed_in": "r²SCAN+rVV10", "starting_structure": "a calculated one from the Open Quantum Materials Database"}, "values": {"powder_d_pm_per_V": 46.5, "largest_d_with_pump_and_harmonic_polarised_alike_pm_per_V": 107, "light_polarised_for_that_d": "along c", "d_pm_per_V": {"d33": -107, "d32": 15.5, "d31": -11.6}, "refractive_indices_for_light_polarised": {"along a": 3.258, "along b": 3.147, "along c": 3.2}, "miller_ratio_pm_per_V": 0.059}, "ground_state": {"method": "r²SCAN+rVV10", "program": "dft", "energy_above_hull_meV_per_atom": 23, "magnetic_order": "none"}, "notes_on_the_results": {"notes": ["Miller's ratio is the powder's d over the cube of the mean linear susceptibility. The run bounds its own numerical error at 0.46 pm/V in an entry of d.", "The remaining notes are on the crystal's structure and ground state.", "The crystal lies 23 meV per atom above another structure of this formula, one built by analogy with a form of Ba₂ZnSb₂, in space group Ibam."]}, "run_times": {"this_property": ["r²SCAN DFPT Raman tensors and χ⁽²⁾ with their ground state (10 atoms, 75 k-points, 486-point k-mesh for the density and further k-points of its own for the field's response): 40 min on 16 vCPUs (Intel Xeon)."]}}